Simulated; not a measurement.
{"formula": "BaCaRh2Ge2", "space_group": "P4mm", "property": "orbital make-up of the electronic states", "method": {"name": "r²SCAN+rVV10, with Löwdin's projections of the states", "program": "our DFT code", "known_error": "In our tests on 61 crystals, our DFT code and VASP agreed within 0.05 eV on a centre and 1 point on a share nine times in ten, but another choice of orbitals often changes a share by 10 to 60% of itself, and typically moves a centre by 0.1 eV, or by 0.3 for an early metal's d and 0.7 for a metal's p."}, "notes": ["Our DFT code projects the states on free atoms' orbitals, made orthogonal by Löwdin's method, and our own script averages over energy, so counts and shares are approximate.", "A shell's centre is the mean energy of the middle 80% of its filled states, over all its element's atoms, and its marks are the means around their 10% and 90% points. Its count includes its share of the bonds, so a formally empty shell has one too.", "Energies are from the Fermi level, and states are counted down to −12 eV, or −17 for Ba 5p, Ge 4s and Ge 4p. A shell may have gaps between its marks, so its centre is a mean and needn't be a level. Weight in a distant band can pull a mark far out, and the centre too.", "Densities of states are of both spins, and are converged to about 5%, except beside narrow peaks and in dips. Those at the Fermi level are averaged over about 0.1 eV, so beside a steep edge they take in its tail.", "The rest of the states lies in shells that aren't named, such as most elements' outer s, or in no orbital, as between the atoms. Most metals' empty p shells aren't projected on, so their neighbours' counts and shares take in part of that weight.", "The empty d shells of Ba and Ca are projected on for the shares, and not for the counts.", "The d shells of Ba and Ca are wide enough to take in part of the neighbours' states, so their weight at the Fermi level can be too high.", "These states are calculated without spin–orbit coupling, which would split Ba 5p."], "values": {"filled_shells": {"Ba 5p": {"electrons_per_atom": 6.0, "centre_eV": -13.92, "lower_mark_eV": -14.2, "upper_mark_eV": -13.5}, "Rh 4d": {"electrons_per_atom": 8.4, "centre_eV": -2.93, "lower_mark_eV": -4.8, "upper_mark_eV": -1.4}, "Ge 4s": {"electrons_per_atom": 1.6, "centre_eV": -8.86, "lower_mark_eV": -9.9, "upper_mark_eV": -3.6}, "Ge 4p": {"electrons_per_atom": 3.2, "centre_eV": -3.06, "lower_mark_eV": -4.9, "upper_mark_eV": -0.8}}, "states_at_the_fermi_level_per_eV_per_atom": 0.52, "mean_states_per_eV_per_atom_in_ranges_from_the_fermi_level": {"−1.5 to 0 eV": 0.48, "−0.3 to 0 eV": 0.59, "0 to 0.3 eV": 0.4, "0 to 1.5 eV": 0.65}, "shares_at_the_fermi_level_percent": {"Ba 5d": 27, "Ge 4p": 20, "Rh 4d": 18, "Ca 3d": 13, "Ge 4s": 4, "the rest": 19}, "states_at_the_fermi_level_per_eV_per_atom_of_its_element": {"Ba 5d": 0.83, "Ca 3d": 0.4, "Rh 4d": 0.28, "Ge 4s": 0.058, "Ge 4p": 0.32}}, "structure": {"cell": {"a": 4.153, "c": 8.31}, "sites": [["Ba", "1a", 0, 0, 0], ["Ca", "1b", 0.5, 0.5, 0.3803], ["Rh", "2c", 0.5, 0, 0.6519], ["Ge", "1a", 0, 0, 0.489], ["Ge", "1b", 0.5, 0.5, 0.8097]], "relaxed_in": "r²SCAN+rVV10", "starting_structure": "a calculated one from the Open Quantum Materials Database"}, "ground_state": {"method": "r²SCAN+rVV10", "program": "our DFT code", "energy_above_hull_meV_per_atom": 24, "magnetic_order": "none"}, "notes_on_the_results": {"notes": ["Within 1.5 eV of the Fermi level the density of states, per eV and atom and averaged over about 0.1 eV, is highest (1.11) at +0.75 eV. It stays above half of that from +0.53 to +1.08 eV. Within 1.5 eV of the Fermi level it is lowest (0.25) at −0.85 eV."]}, "run_times": {"this_property": ["Our DFT code, r²SCAN+rVV10 single point with density of states, 2 runs (6 atoms, 405 k-points, 2,048-point k-mesh for the density of states): 18 to 23 s each on 16 vCPUs (AMD EPYC).", "Of these, the runs added for the analysis of the shells (methods run: r²SCAN+rVV10) used 6.1 vCPU-minutes.", "Of these, the runs added for the analysis of the Fermi level (methods run: r²SCAN+rVV10) used 4.8 vCPU-minutes.", "A calculation may also rest on runs that weren't added for it."]}}